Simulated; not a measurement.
{"formula": "Nd2CuGe2O8", "space_group": "Cm", "property": "band gap and magnetic moments under pressure", "method": {"name": "r²SCAN, from cells of slightly less and more volume with the shape and atoms relaxed, at 0 K", "program": "our DFT code", "known_error": "In our tests of r²SCAN on nine mostly stiff crystals without moments, the gap's dE/d ln V was on average 1.0 eV from the measured one and its dE/dP 7 meV per GPa, though a soft crystal's error per GPa can be many times that, and those tests say nothing of a magnet's slopes; none of those tests used our PAW files with 4f in the core."}, "notes": ["With 4f held in the core, the band edges are those of the other electrons, and the real crystal may have a 4f level between them.", "The remaining notes are on the crystal's structure and ground state.", "Nd is calculated as trivalent, with its 4f electrons held in the core, so their moment and levels are left out. Its PAW file is pslibrary's, regenerated with an added f projector that was set by agreement with VASP.", "r²SCAN can choose the wrong magnetic order, or give one to a crystal that really has none."], "caution": "Some of these results are doubtful; see the notes after them.", "values": {"gap_slope_with_pressure_meV_per_GPa": -7.5, "gap_slope_with_log_volume_eV": 0.69, "least_direct_gap_slope_with_log_volume_eV": 1.78, "log_moment_slope_with_log_volume": 0.23, "hydrostatic_bulk_modulus_GPa": 92.1}, "structure": {"cell": {"a": 9.815, "b": 15.352, "c": 5.165, "beta": 120.6}, "sites": [["Nd", "4b", 0, 0.1204, 0], ["Nd", "4b", 0.0012, 0.3789, 0.4814], ["Cu", "4b", 0.2084, 0.2932, 0.1807], ["Ge", "2a", 0.2444, 0, 0.7808], ["Ge", "2a", 0.7373, 0, 0.1812], ["Ge", "4b", 0.2586, 0.2106, 0.7304], ["O", "2a", 0.0764, 0, 0.818], ["O", "2a", 0.4082, 0, 0.1457], ["O", "2a", 0.5792, 0, 0.8047], ["O", "2a", 0.9089, 0, 0.1524], ["O", "4b", 0.0963, 0.241, 0.3703], ["O", "4b", 0.2301, 0.4064, 0.3763], ["O", "4b", 0.2431, 0.0924, 0.5689], ["O", "4b", 0.2471, 0.1731, 0.0477], ["O", "4b", 0.253, 0.3257, 0.8816], ["O", "4b", 0.4384, 0.2319, 0.7444]], "relaxed_in": "r²SCAN", "starting_structure": "a calculated one from the Materials Project"}, "ground_state": {"method": "r²SCAN", "program": "our DFT code", "energy_above_hull_meV_per_atom": 0, "band_gap_eV": 1.7, "magnetic_order_without_4f_moments": "antiferromagnetic"}, "notes_on_the_results": {"notes": ["With 2% less and more volume (steps of 0.02 in ln V), and the shape and atoms relaxed, in the same magnetic order, the pressure changes by +2.14 and −1.54 GPa, which is a bulk modulus of 92.1 GPa. Each 1% of volume changes a by 0.26%, b by 0.09% and c by 0.32%, and the angles too.", "The r²SCAN gap changes by −10 meV when squeezed and by +18 meV when stretched, so dE/d ln V is 0.69 eV and dE/dP is −7.5 meV per GPa. The two sides differ, so that slope is rough.", "The least direct gap changes by −40 meV when squeezed and by +31 meV when stretched, so its dE/d ln V is 1.78 eV and its dE/dP is −19.4 meV per GPa.", "The integral of the spin density's size, which is 0.08 μB per atom, changes by −0.46% when squeezed and by +0.46% when stretched, so d ln m/d ln V is 0.23.", "A slope of under 1 eV in the volume is within the method's error, so even its sign is unsure.", "The remaining notes are on the crystal's structure and ground state.", "Without a U, the gap in r²SCAN of a compound with moments on an open d shell can be several times too narrow."]}, "run_times": {"this_property": ["Our DFT code, r²SCAN relaxation in a fixed cell, 9 runs (26 atoms, 112 k-points, spin-polarised): from 2.0 min (4 steps) to 3.7 min (6 steps) on 16 vCPUs (AMD EPYC), summing to 25 min.", "Our DFT code, r²SCAN single point with band energies, 3 runs (26 atoms, 112 k-points, spin-polarised): from 76 s (bands at 69 k-points) to 77 s (bands at 58 k-points) on 16 vCPUs (AMD EPYC), summing to 3.8 min.", "Together these used 7.7 vCPU-hours."]}}